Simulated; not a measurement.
{"formula": "Cs2Na12Te7", "space_group": "P-6", "property": "Bader charges", "method": {"name": "r²SCAN+rVV10, with Bader's analysis of the density", "program": "our DFT code", "known_error": "In our tests on over 100 crystals, our DFT code's and VASP's mean charges of an element differed by 0.01 e in the median, and by about 0.3 e at most, in perchlorates, where our DFT code's match a calculation with all the electrons."}, "notes": ["A Bader charge is not an oxidation state: in a salt it's usually smaller, and in an alloy it also counts how the atoms share the space.", "Our own script averages the atoms' charges, and gives any maximum of the density on a bond between two like atoms of a non-metal or metalloid to those atoms.", "The values leave out spin–orbit coupling.", "The remaining notes are on the crystal's structure and ground state.", "The gap in r²SCAN+rVV10 is typically 20 to 30% too narrow, by our tests.", "With spin–orbit coupling a gap in r²SCAN+rVV10 is usually too narrow, so it needn't be nearer the real one than the gap without."], "structure": {"cell": {"a": 12.511, "c": 4.924}, "sites": [["Cs", "1a", 0, 0, 0], ["Cs", "1d", "1/3", "2/3", 0.5], ["Na", "3j", 0.0962, 0.3957, 0], ["Na", "3j", 0.3903, 0.2101, 0], ["Na", "3k", 0.0519, 0.7692, 0.5], ["Na", "3k", 0.5526, 0.1192, 0.5], ["Te", "1e", "2/3", "1/3", 0], ["Te", "3j", 0.0749, 0.6333, 0], ["Te", "3k", 0.2659, 0.0437, 0.5]], "relaxed_in": "r²SCAN+rVV10", "starting_structure": "a calculated one from the Alexandria database"}, "values": {"mean_charges_e": {"Cs": 0.73, "Na": 0.82, "Te": -1.62}, "mean_basin_volumes_Å3": {"Cs": 41.4, "Na": 11.0, "Te": 64.8}}, "ground_state": {"method": "r²SCAN+rVV10", "program": "our DFT code", "energy_above_hull_meV_per_atom": 0, "magnetic_order": "none"}, "run_times": {"this_property": ["Our DFT code, r²SCAN+rVV10 single point with Bader charges (21 atoms, 72 k-points): 43 s on 16 vCPUs (Intel Xeon)."]}}